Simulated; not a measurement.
{"formula": "V2MoCr", "space_group": "P4/mmm", "property": "electric field gradients and quadrupole couplings", "method": {"name": "r²SCAN", "program": "dft", "known_error": "In our tests on 74 crystals, none a known magnet or with a U, 83 quadrupole couplings lay typically 10% from the measured ones, but small ones can be far off, and in four salts with nearly degenerate d orbitals Fe's Mössbauer splittings were mostly 1.6 to 3 times too large."}, "notes": ["The gradients are for atoms at rest. Vzz is the tensor's principal value of largest size. A coupling is the size of eQVzz/h, for the isotope's tabulated quadrupole moment Q (Stone, IAEA, INDC(NDS)-0833, 2021).", "The gradients are those of the magnetic state, whose order, uneven filling of the orbitals or slight distortion can give a site a gradient or an asymmetry that the structure's symmetry forbids. Where it makes a site's atoms differ, the largest is given. An NQR line leaves out the hyperfine field of that order, which would split it.", "The remaining notes are on the crystal's structure and ground state.", "r²SCAN puts the magnetic metals Cr, Fe and Co too low in energy beside many of their compounds, so one that has been made can seem unstable, most of all where that element is among its competing phases.", "r²SCAN can give a metal moments that are too large, or that the real one lacks, and can choose the wrong order."], "caution": "Some of these results are doubtful; see the notes after them.", "values": {"sites": {"V": {"Vzz_1e21_V_per_m2": -0.09, "asymmetry": 0.0, "Vzz_axis": "along c", "isotope": "51V", "quadrupole_coupling_size_MHz": 0.111, "highest_NQR_line_MHz": 0.024}, "Mo": {"Vzz_1e21_V_per_m2": -0.84, "asymmetry": 0.0, "isotope": "95Mo", "quadrupole_coupling_size_MHz": 0.449, "highest_NQR_line_MHz": 0.135}, "Cr": {"Vzz_1e21_V_per_m2": -1.01, "asymmetry": 0.0, "isotope": "53Cr", "quadrupole_coupling_size_MHz": 3.66, "highest_NQR_line_MHz": 1.83}}}, "structure": {"cell": {"a": 3, "c": 6.043}, "sites": [["V", "2g", 0, 0, 0.2554], ["Mo", "1c", 0.5, 0.5, 0], ["Cr", "1d", 0.5, 0.5, 0.5]], "relaxed_in": "r²SCAN", "starting_structure": "a calculated one from the Alexandria database"}, "ground_state": {"method": "r²SCAN", "program": "dft", "energy_above_hull_meV_per_atom": 43, "magnetic_order": "antiferromagnetic"}, "notes_on_the_results": {"notes": ["At V, a coarser mesh of k-points changes the gradient by 35%.", "By Löwdin's projections, V's d orbitals hold 3.92 electrons, and dxy + dx²−y² − (dxz + dyz)/2 − dz² is −0.01, with z along the axis of Vzz. These counts move charge from anions to cations, so they compare only between sites with like neighbours, and to about 0.03 electron. A positive imbalance makes Vzz more positive, but uneven p orbitals, which aren't counted, often outweigh it.", "At Mo and Cr, a coarser mesh of k-points may change the gradient by up to a quarter, or by 0.04 × 10²¹ V/m² where it is small."]}, "run_times": {"this_property": ["r²SCAN single point with electric field gradients, 2 runs (8 atoms, spin-polarised): 24 s (3,610 k-points) and 35 s (1,734 k-points) on 16 vCPUs.", "r²SCAN single point (8 atoms, 864 k-points, spin-polarised): 76 s on 4 vCPUs (Intel Xeon).", "Together these used 21 vCPU-minutes."]}}